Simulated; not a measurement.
{"formula": "Hf2Zn3Al", "space_group": "Fmmm", "property": "optical response and colour of a metal", "method": {"name": "r²SCAN", "program": "dft", "known_error": "In our tests on 21 metals, its reflectance near 633 nm missed the measured one by 4 percentage points in the median, but by 19 to 28 in copper, TiN and AuAl₂, and in an earlier test by 38 in VN."}, "notes": ["The spectrum is that of independent particles, without local fields or spin–orbit coupling. The free electrons' damping isn't calculated, but taken as 0.1 eV. The transitions between bands are smeared by 0.1 eV, and their lifetimes, which would smooth peaks and dips, are left out.", "A reflectance is a flat surface's at normal incidence, and the colour is that of its mirror reflection in daylight. They and ε are means over polarisations. The film is free-standing and has that mean ε, and the sunlight is AM1.5G. The sphere is far smaller than the wavelength, and a value for a range is a mean over photon energy. The dip is the lowest clear local minimum from 390 to 750 nm, and its place is only rough.", "The lowest plasmon is taken as the first energy at which ε₁ rises through zero with an ε₂ under 2, or under 5 if that zero is sharp. The strongest peak of energy loss can lie far higher. Over 8 eV ε₁ often grazes zero, so the plasmon can be many eV wide, and another zero could have counted. Its energy hasn't been tested against measurement."], "values": {"unscreened_plasma_energy_of_free_electrons_eV": 3.83, "least_unscreened_plasma_energy_over_polarisations_eV": 3.51, "polarisation_of_plasmon_and_onset": "along a", "lowest_plasmon_eV": 15.86, "interband_onset_eV": null, "reflectance_percent": {"450 nm": 43, "550 nm": 46, "633 nm": 49, "650 nm": 49}, "permittivity_at_633_nm": {"ε1": 3.0, "ε2": 17}, "dip_in_reflectance": {"wavelength_nm": 400, "reflectance_percent": 42}, "interband_ε2": {"0.5 eV": 32, "0.75 eV": 23, "1 eV": 23, "1.25 eV": 25, "1.5 eV": 21, "2 eV": 16, "3 eV": 13, "5 eV": 12}, "colour_CIELAB": {"L*": 74, "a*": 1, "b*": 4, "C*": 4}, "sunlight_absorbed_by_an_opaque_piece_percent": 48, "daylight_through_a_10_nm_film_percent": 30, "width_of_hyperbolic_range_eV": 0.0, "absorption_of_a_small_sphere_in_water_um2_per_um3": {"400 to 700 nm": 15, "700 to 1350 nm": 6.0}, "mean_interband_ε2_from_800_to_2500_nm": 24}, "structure": {"cell": {"a": 6.294, "b": 8.579, "c": 14.857}, "sites": [["Hf", "8f", 0.25, 0.25, 0.25], ["Hf", "8g", 0.2484, 0, 0], ["Zn", "8i", 0, 0, 0.1655], ["Zn", "16m", 0, 0.2483, 0.0827], ["Al", "8i", 0, 0, 0.3335]], "relaxed_in": "r²SCAN", "starting_structure": "a guess, made by putting other elements into a known structure and scaling its cell"}, "ground_state": {"method": "r²SCAN", "program": "dft", "energy_above_hull_meV_per_atom": 9, "magnetic_order": "none"}, "notes_on_the_results": {"notes": ["The free electrons' plasma energy is 3.83 eV (4.3 along a, 3.5 along b and 3.6 along c). The plasmon is given for light polarised along a, where the crystal conducts best. That polarisation's ε₁ first rises through zero at 2.40 eV, but with an ε₂ of 11 that is too damped to count as a plasmon. The lowest zero that is sharp, or has little loss, is the plasmon at 15.86 eV.", "Up to 8 eV, the mean ε₂ of the transitions between bands has a local peak of 16 at 4.4 eV. For light polarised along a, the ε₂ of the transitions between bands is already over 1 at 0.3 eV, the lowest energy that is looked at, so no onset is given. A clear window, in which it stays under 1 just above the plasmon, is looked for only where the plasmon lies under 5 eV.", "At 633 nm, by axis, ε is −4.0 + 16i along a, 6.8 + 17i along b and 6.2 + 17i along c. Depending on the polarisation, it reflects 56% along a, 46% along b and 46% along c, a contrast of 10 points.", "The absorption of a small sphere of it in water has no strong, clear peak between 0.5 and 5 eV, but rises to 44 μm² per μm³ by 5 eV. The sphere's plasmon needs ε₁ near −3.5 and a small ε₂.", "From 0.77 eV to 2.39 eV, ε₁ is negative for one polarisation and positive for another, and that is the widest of several such stretches. But to count as hyperbolic it has to be larger in size than ε₂ in both, and no such range is 0.05 eV wide. Within that stretch it comes nearest at 0.98 eV, where ε is −13 + 25i along a, 10 + 24i along b and 10 + 24i along c."]}, "run_times": {"this_property": ["r²SCAN single point with independent-particle optics (12 atoms, 300 k-points, 150-point k-mesh for the optics, 172 bands, k·p interpolation between the k-points): 2.5 min on 4 vCPUs (Intel Xeon)."]}}